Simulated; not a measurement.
{"formula": "LaOBr", "space_group": "P4/nmm", "property": "the gap in a hybrid made for molecules, with unscreened exchange at long range", "method": {"name": "a long-range corrected hybrid, starting from the crystal as relaxed in r²SCAN", "program": "dft", "settings": {"hybrid": "LC-wPBE"}, "run_in": "LC-ωPBE", "as_run": ["The DFT code calculated the crystal as relaxed in r²SCAN, with no atom moved, in LC-ωPBE, which has no exact exchange at short range and 100% at long range, on PBE."], "in_general": "CAM-B3LYP (Yanai et al., 2004) and LC-ωPBE (Vydrov and Scuseria, 2006) lack a crystal's screening. Spin–orbit coupling and zero-point motion are left out. Allowing for those, in our tests CAM-B3LYP's gaps were 1 to 3 eV too wide in semiconductors and main-group oxides, and LC-ωPBE's 4 to 5, reaching 5 and 7 with partly filled d shells. CAM-B3LYP was within about 1 eV in alkali halides and alkaline-earth fluorides. The DFT code gives the levels and the moments. Our own scripts find the band edges, taking levels between the k-mesh's points from a like hybrid of shorter range."}, "notes": ["The DFT code calculated the crystal as relaxed in r²SCAN, with no atom moved, in LC-ωPBE, which has no exact exchange at short range and 100% at long range, on PBE."], "values": {"band_gap_by_LC-ωPBE_in_eV": 10.45}, "structure": {"origin_choice": 2, "cell": {"a": 4.142, "c": 7.647}, "sites": [["La", "2c", 0.25, 0.25, 0.1572], ["O", "2a", 0.75, 0.25, 0], ["Br", "2c", 0.25, 0.25, 0.6427]], "relaxed_in": "r²SCAN", "starting_structure": "a measured one from the Crystallography Open Database"}, "notes_on_the_results": {"notes": ["Band gap (LC-ωPBE): 10.45 eV, direct, at Γ. r²SCAN's own gap is 4.29 eV, and direct."]}, "run_times": {"this_calculation": ["LC-ωPBE single point (6 atoms, 75 k-points): 20 s on 16 vCPUs (AMD EPYC).", "The DFT code, double-range-separated hybrid single point with band energies (6 atoms, 75 k-points, bands at 2 k-points): 20 s on 16 vCPUs (AMD EPYC).", "Together these used 11 vCPU-minutes."]}}